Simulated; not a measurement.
{"film": "amorphous In–Ga–Zn oxide (In:Ga:Zn = 4:1:1)", "defect": "an oxygen vacancy", "method": "Plane-wave PAW DFT in VASP 6.6.1, with the potentials In_d, Ga_d_GW, Zn, O and H, at 450 eV, in a periodic amorphous cell of about 72 metal atoms, made self-consistent at the one k-point (¼, ¼, ¼). Each run begins with a rough one in PBEsol, which in a charged cell gives a BRMIX warning, as it starts from neutral atoms. Every run is a single point at a structure that r²SCAN relaxed in our DFT code, in a cell that a learned potential had quenched. A defect's structure is a minimum from a search about one site. It needn't be the lowest there, nor its charge the stable one. The cell has one defect for about 100 O, and a uniform background cancels any charge. Its O are matched to the perfect film's by the least movement, which also names any vacant site, and a distance from the defect is from the nearest of that site and its H. r²SCAN and LAK are meta-GGAs, and HSE06 is a screened hybrid. A shift is a core electron's binding energy, as XPS sees it, less its element's mean in the perfect cell. An initial-state shift has no hole, and is that of the depth of r²SCAN's 1s level, for the metals too. A shift with the hole comes from the cost in total energy of taking an electron from one atom's O 1s, In 3d, Ga 2p or Zn 2p shell and out of the cell, while the valence electrons relax, without spin, and the atoms and the other core electrons are held. That cost less the 1s level's depth is set against its mean over eight O, or two atoms of that metal, drawn at random from the perfect cell, and the difference is added to the initial-state shift. A defect's cell is aligned with the perfect one on the levels of the half of the atoms that lie furthest from the defect. The atoms described are any hydroxyl's O, the nearest metal to any H on metal and, where electrons are trapped, the nearby metal or pair of metals whose spheres gain most s electrons in r²SCAN. Beside an H, those must also match the metals that hold the electrons in our DFT code. If that leaves no O or no metal, the most changed one is added, which is that within 4 Å whose 1s level the defect moves most, up or down. In, Ga and Zn count as bonded to O within 2.65, 2.35 and 2.5 Å, and to H within 2.45, 2.2 and 2.25, and H to O within 1.3.", "film's_making": "The film is modelled by 7 cubic, periodic and stoichiometric cells of 174 atoms, with no surface and no hydrogen of their own. A learned potential cooled each from a melt, at 10 K/ps from 1,900 to 700 K, at no pressure. 1 more of this film's cells was dropped for beginning to crystallise. r²SCAN relaxed the cells to zero pressure, though a cube keeps a shear stress of about 1 GPa, and aged them: it put a vacancy (neutral, and +2) or a proton at each O, or a hydride beside each metal atom, relaxed, undid that and relaxed again, and kept any form that was over 0.04 eV lower with no O–O or metal–metal bond. A wider search can still find lower ones. A sputtered or ALD film isn't made so, and its structure may differ.", "known_errors": "An initial-state shift can have the wrong sign beside a defect: in our first 450 or so defects, r²SCAN's hole added 0.4 to 1.0 eV at a hydroxyl, and took 0.3 to 1.0 eV from a metal with trapped electrons, 0.2 ± 0.1 from a hydride's metal and 0.1 ± 0.2 from an O beside a vacancy. Beside a charged defect that was alone, with no free carriers, the shifts would be roughly 0.2 eV higher for each positive charge and lower for each negative one, which can be 100% of them, and that isn't added. The few drawn atoms leave the zero of the shifts with a hole unsure by about 0.04 eV, or 8% of a shift of 0.5 eV. In five defects' cells, a cutoff of 600 eV or four k-points moved r²SCAN's shifts by at most 0.01 eV, or 2% of their mean size. Between gases, such shifts were within about 5% of those of PySCF with all electrons, though each metal had only two or three gases. No larger cell was tried, and no second code has repeated a film.", "lab_check": "Against hydroxyls' measured O 1s shifts in eight crystalline hydroxides and oxyhydroxides, r²SCAN's were 14% (0.16 eV) off on average, mostly too small, which passes our bar of 25%. LAK's and HSE06's were 12% off. In amorphous InGaZnO₄, ZnGa₂O₄ and ZnAl₂O₄, seven separations of O 1s from a metal's line, less the same in that metal's own oxide, were 92% (0.23 eV) off in r²SCAN, which misses that bar, though the sources themselves scatter by 0.1 to 0.3 eV. The shifts of metal–metal bonds in GaSe and InSe had the right sign and were 33% too small, but are too few for a test. No shift at a vacancy or a hydride was checked.", "series": "XPS shifts: oxygen vacancies in amorphous In–Ga–Zn oxide (In:Ga:Zn = 4:1:1)", "cell": {"name": "cell 4, site 98", "atoms_with_no_defect": "In48 Ga12 Zn12 O102", "side_Å": 13.05, "film's_density_g/cm³": 6.37}, "charge": "+2", "metals_about_the_vacant_site_in_the_perfect_film": "In3Zn", "atoms_within_4_Å_of_the_defect_or_described_below,_by_their_numbers_in_this_cell,_xyz_in_Å": "the vacant site: 0.00 0.00 0.00; O 98: -2.03 1.01 -0.05; In 37: -1.95 -0.79 -1.06; O 103: 0.90 0.86 2.04; In 17: -0.78 1.89 1.33; In 22: 1.49 1.51 -1.30; Zn 62: 1.27 -1.85 1.13; O 76: -1.94 -1.64 1.26; O 73: -0.58 -1.82 -2.17; O 157: 0.39 2.98 -0.04; O 116: 2.51 -0.22 -1.85; O 95: 1.37 -2.80 -0.47; Zn 61: 1.47 -1.82 -2.20; O 111: 3.05 -0.90 1.10; O 142: 2.84 1.80 0.26; Ga 54: 2.76 0.82 1.86; O 118: 0.30 1.84 -2.92; O 99: 0.58 -1.87 2.86; O 131: -1.89 0.87 2.99; Ga 53: -2.99 -0.41 2.17; O 134: -2.54 0.51 -2.81; In 3: 0.15 0.28 3.92", "atoms": [{"line": "O 1s of atom 103", "is": "the most changed O within 4 Å", "neighbours_(and_how_many_O_each_metal_has)": "Ga at 1.87 Å (5 O), In at 2.10 Å (6 O), In at 2.10 Å (5 O)", "from_the_defect_Å": 2.39, "in_the_perfect_film": "Ga at 1.85 Å (5 O), In at 2.07 Å (6 O), In at 2.17 Å (6 O)", "moved_from_there_Å": 0.47, "initial-state_shift_in_r²SCAN_eV": 0.51, "of_which_the_change_from_the_perfect_film_eV": 0.53, "shift_with_the_hole_eV": {"r²SCAN": 0.59, "LAK": 0.63, "HSE06": 0.63}}, {"line": "Zn 2p of atom 62", "is": "the most changed metal within 4 Å", "neighbours": "O at 1.86, 1.86 and 2.01 Å; nearest metal In at 3.02 Å", "from_the_defect_Å": 2.51, "in_the_perfect_film": "O at 1.93, 1.93, 2.02 and 2.11 Å; nearest metal Ga at 3.08 Å", "moved_from_there_Å": 0.48, "initial-state_shift_in_r²SCAN_eV": 0.47, "of_which_the_change_from_the_perfect_film_eV": 0.85, "shift_with_the_hole_eV": {"r²SCAN": 0.37, "LAK": 0.36, "HSE06": 0.38}}], "other_atoms_within_4_Å": {"columns": "the atom (and its neighbours), its distance from the defect in Å, its initial-state shift in r²SCAN, and the change in that from the perfect film, in eV", "rows": ["O 98 (In3) 2.26 0.48 0.38", "In 37 (5 O, was 6 O) 2.36 0.51 0.34", "In 17 (5 O, was 6 O) 2.44 0.17 0.34", "In 22 (5 O) 2.48 0.52 0.60", "O 76 (In3Ga) 2.83 0.26 0.12", "O 73 (In2Zn) 2.89 0.22 0.34", "O 157 (In4) 3.01 0.65 0.47", "O 116 (In2Zn2) 3.13 0.01 0.18", "O 95 (In2Zn2) 3.15 -0.20 0.24", "Zn 61 (4 O) 3.21 -0.12 -0.06", "O 111 (InGaZn2) 3.36 0.00 0.11", "O 142 (In3Ga) 3.37 0.27 0.08", "Ga 54 (5 O) 3.43 0.11 0.13", "O 118 (In3) 3.46 -0.23 0.13", "O 99 (In3Zn) 3.47 0.08 0.22", "O 131 (In2Ga2) 3.64 0.75 0.23", "Ga 53 (4 O) 3.72 0.10 -0.11", "O 134 (In3Ga) 3.82 0.56 -0.03", "In 3 (6 O) 3.93 -0.06 0.09"]}, "initial-state_shifts_in_r²SCAN_of_the_cell's_101_O": {"mean_change_from_the_perfect_film_of_the_13_within_4_Å_eV": 0.23, "greatest_eV": {"here": 0.9, "at_the_same_sites_in_the_perfect_film": 0.64}, "number_over_+0.8_eV": {"here": 1, "at_the_same_sites_in_the_perfect_film": 0}}, "rough_addition_to_the_shifts_beside_the_defect_if_it_were_alone,_with_no_background_or_free_carriers,_as_a_point_charge_in_the_film's_calculated_static_permittivity_eV": 0.37, "mean_seconds_for_one_hole_on_16_vCPUs,_with_the_last_two_starting_from_r²SCAN's_orbitals": {"the start in PBEsol": 272, "r²SCAN": 491, "LAK": 451, "HSE06": 2470}, "run_times": ["r²SCAN ground state, with core levels and field gradients, in VASP, 2 runs (173 to 174 atoms): 521 to 749 s each on 16 vCPUs (AMD EPYC).", "single points with a core hole in r²SCAN, then LAK, then HSE06, in VASP, 2 runs (173 atoms): 3,510 to 3,861 s each on 16 vCPUs (AMD EPYC, Intel Xeon).", "LAK ground state, with core levels and field gradients, in VASP (173 atoms): 993 s on 16 vCPUs (AMD EPYC).", "HSE06 ground state, with core levels and field gradients, in VASP (173 atoms): 3,816 s on 16 vCPUs (AMD EPYC)."]}